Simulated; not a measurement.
{"formula": "CaGeO3", "space_group": "Pnma", "property": "surface energy and band edges", "of": {"face": "(0 1 0)", "terminations": ["CaO, with O at 1.60 Å beneath it as cut", "O, with Ge at 0.26 Å beneath it as cut"]}, "method": {"name": "r²SCAN on a slab, with HSE06 for the band edges that are marked so", "program": "dft", "known_error": "In our tests on ten faces, ionisation energies were on average 0.4 eV off in HSE06 and 0.8 in r²SCAN, and up to 1.1 and 1.7 too low (MgO), and seven faces' affinities 0.3 and 0.4 eV off on average, and up to 0.9 and 1.2; the surface energy is untested."}, "notes": ["The band edges are the crystal's own, and leave out the face's states in the gap, which either side may hold.", "The cut breaks 21.6 Ca–O (2.34 to 2.60 Å) and 7.2 Ge–O (1.90 Å) bonds per nm², for the two new faces together.", "The slab's two sides differ, so its energy and stress are their means, and any pair of numbers is in the order of the terminations.", "The slab is bare and stoichiometric. A learned potential (PET-OMat) chose its cut and starting positions, from which r²SCAN relaxed it, with its middle held. A reconstruction may have been missed.", "The remaining notes are on the crystal's structure and ground state.", "A real form can lie above another if it is made at high pressure or temperature. DFT can also misrank two forms, as r²SCAN puts rutile above anatase, and hcp Co above bcc.", "The gap in r²SCAN is typically 20 to 30% too narrow, by our tests."], "caution": "Some of these results are doubtful; see the notes after them.", "structure": {"cell": {"a": 5.285, "b": 7.449, "c": 5.261}, "sites": [["Ca", "4c", 0.035, 0.25, 0.493], ["Ge", "4a", 0, 0, 0], ["O", "4c", 0.4882, 0.25, 0.5676], ["O", "8d", 0.2145, 0.5351, 0.7136]], "relaxed_in": "r²SCAN", "starting_structure": "a calculated one from the Materials Project", "slab": {"atoms": 60, "thickness_A": 22.3, "surface_cell": {"a": 5.26, "b": 5.29, "gamma": 90.0}}}, "values": {"mean_surface_energy_J_per_m2": 1.34, "ionisation_energy_eV": [4.41, 7.45], "electron_affinity_eV": [1.53, 4.57], "ionisation_energy_hse06_eV": [5.14, 8.19], "electron_affinity_hse06_eV": [1.25, 4.3], "filled_surface_states_above_valence_top_eV": 0.14, "mean_tensile_surface_stress_averaged_over_directions_N_per_m": 0.0, "outer_atoms_move_out_from_slab_middle_A": [{"Ca": -0.16, "O": 0.01}, {"O": 0.15}]}, "ground_state": {"method": "r²SCAN", "program": "dft", "energy_above_hull_meV_per_atom": 65, "magnetic_order": "none"}, "notes_on_the_results": {"notes": ["The surface stress isn't converged with thickness: a thinner slab gives 0.8 N/m.", "The remaining notes are on the crystal's structure and ground state.", "The crystal lies 65 meV per atom above another structure of this formula, one from the Materials Project in space group I4_1/a."]}, "run_times": {"this_property": ["The learned potential PET-OMat, first guess at the structure, which DFT may not use (20 atoms): 11 s on 4 vCPUs (Intel Xeon).", "The learned potential PET-OMat, screening and relaxations of candidate slabs, 3 runs (at most 128 atoms): from 78 s (1 face) to 10 min (12 faces) on 16 vCPUs, summing to 14 min.", "r²SCAN relaxation in a fixed cell (80 atoms, 8 k-points, cell with vacuum, 6 steps): 71 s on 16 vCPUs (Intel Xeon 6975P-C).", "r²SCAN single point, 2 runs: 15 s (20 atoms, 64 k-points) and 87 s (80 atoms, 8 k-points, cell with vacuum) on 4 vCPUs.", "r²SCAN relaxation in a fixed cell, 5 runs (cell with vacuum): from 19 s (40 atoms, 12 k-points, 5 steps) to 93 s (120 atoms, 8 k-points, 7 steps) on 16 vCPUs (AMD EPYC), summing to 3.8 min.", "r²SCAN single point, 6 runs (cell with vacuum): from 16 s (40 atoms, 16 k-points) to 62 s (120 atoms, 8 k-points) on 16 vCPUs (AMD EPYC), summing to 2.9 min.", "r²SCAN single point, 5 runs: from 10 s (20 atoms, 60 k-points) to 42 s (40 atoms, 12 k-points, cell with vacuum) on 4 vCPUs (AMD EPYC), summing to 2.0 min.", "r²SCAN single point with band energies, 3 runs (cell with vacuum): from 54 s (60 atoms, 12 k-points, bands at 22 k-points) to 3.4 min (120 atoms, 8 k-points, bands at 18 k-points) on 16 vCPUs (AMD EPYC), summing to 5.3 min.", "r²SCAN single point with band energies, 2 runs (20 atoms, bands at 1 k-point): 10 s (32 k-points) and 11 s (54 k-points) on 4 vCPUs (AMD EPYC).", "HSE06 single point, 4 runs: from 16 s (20 atoms, 54 k-points) to 93 s (80 atoms, 3 k-points, cell with vacuum) on 16 vCPUs (AMD EPYC), summing to 3.3 min.", "Together these used 8.5 vCPU-hours.", "These runs were for 3 cuts of its faces together."]}}